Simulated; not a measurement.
{"series": "H that leaves one passivated site, to end on a nearby anion (at H113, a dangling bond on Si, backed by three O) in a stack of SiO₂ on strained Si₀.₇₅Ge₀.₂₅(001), by the charge", "what_changes": "the charge", "about": "These values are gathered from the members' own records, and the series may have further members that aren't given here. A pair of members is compared in the methods that have both. The methods disagree on it if two put it in opposite orders, each by more than any stated margin, and it's otherwise too close to tell if one is within that margin. Signs are counted likewise. A percentage is null where the mean size is within the margin. Agreement between methods doesn't show that they're right.", "quantities": [{"quantity": "the barrier from the start, in eV", "methods_and_checks": [{"for": ["no added charge"], "about": "Plane-wave PAW DFT, with waves that fade out about a cutoff of 510 eV and end at 561, the one k-point (¼, ¼, ¼) and 0.01 eV of Gaussian smearing. A learned potential proposed each route, and r²SCAN and HSE06 each relaxed its ends and its elastic band, unless a member's note says otherwise. The other hybrids are single points on HSE06's path, and the other functionals on r²SCAN's. Each member has its own lowest route, so the partner atoms can differ, as well as what the series changes. A route has a start and an end. Each is this route's own local minimum, with the reactants or the products side by side, and their lowest form can lie well under it. Against 10 measured activation energies of H₂'s reaction with dangling bonds and of the H's loss, with zero-point terms, HSE06 was 0.35 eV off on average (16% of their size). That missed our marks, but beat predicting no change between like cases. The others' mean misses were: HISS 0.36 eV (17%), r²SCAN 0.39 eV (18%). At the Si and Ge of a channel, its barriers counted from H₂ in the gas were on average 0.33 eV too low (21%), and its energies to free an H atom 0.48 eV too high (18%). Some of the measured barriers count from H₂ dissolved in the oxide, which could move that first error by 0.1 eV (6%) either way. Those are all in Si, SiGe, SiC or SiO₂, and no other material's, passivant's or step's energy was checked. On SiO₂ on strained Si₀.₇₅Ge₀.₂₅(001): The disorder of so small a cell leaves a built-in field of about 0.5 V/nm in the film, in HSE06, which shifts its levels with depth. The alloy's order has two planes of pure Si and two of half Ge in turn, which a trend with depth will follow. The three planes beside interface 2 have no Ge."}, {"for": ["+1"], "about": "Plane-wave PAW DFT, with waves that fade out about a cutoff of 510 eV and end at 561, the one k-point (¼, ¼, ¼) and 0.01 eV of Gaussian smearing. A learned potential proposed each route, and r²SCAN and HSE06 each relaxed its ends and its elastic band, unless a member's note says otherwise. The other hybrids are single points on HSE06's path, and the other functionals on r²SCAN's. Each member has its own lowest route, so the partner atoms can differ, as well as what the series changes. A route has a start and an end. Each is this route's own local minimum, with the reactants or the products side by side, and their lowest form can lie well under it. Against 10 measured activation energies of H₂'s reaction with dangling bonds and of the H's loss, with zero-point terms, HSE06 was 0.35 eV off on average (16% of their size). That missed our marks, but beat predicting no change between like cases. The others' mean misses were: HISS 0.36 eV (17%), r²SCAN 0.39 eV (18%). At the Si and Ge of a channel, its barriers counted from H₂ in the gas were on average 0.33 eV too low (21%), and its energies to free an H atom 0.48 eV too high (18%). Some of the measured barriers count from H₂ dissolved in the oxide, which could move that first error by 0.1 eV (6%) either way. Those are all in Si, SiGe, SiC or SiO₂, and no other material's, passivant's or step's energy was checked. On SiO₂ on strained Si₀.₇₅Ge₀.₂₅(001): The disorder of so small a cell leaves a built-in field of about 0.5 V/nm in the film, in HSE06, which shifts its levels with depth. The alloy's order has two planes of pure Si and two of half Ge in turn, which a trend with depth will follow. The three planes beside interface 2 have no Ge."}], "members": [{"member": "no added charge", "note": "It breaks Si112–O151 and Si112–H209. It forms O151–H209.", "HSE06": 3.75, "HISS": 4.07, "r²SCAN": 3.72, "RPBE": 3.47}, {"member": "+1", "note": "It breaks Si112–O151 and Si112–H209. It forms O151–H209. The hybrids' values are single points on r²SCAN's path. In HSE06, HISS and r²SCAN throughout the step a carrier stays in the stack's own bands, or on atoms further from the site, so the reacting atoms have another charge than the cell's, and the energies have no correction.", "HSE06": 3.75, "HISS": 4.08, "r²SCAN": 3.72}], "agreement": {"margin": 0.05, "all methods": {"on_each_member's_sign": {"agree": 2, "disagree": 0}, "on_each_pair's_order": {"agree": 0, "disagree": 0, "too_close_to_tell": 1}}, "HISS against HSE06": {"on_each_member's_sign": {"agree": 2, "disagree": 0}, "on_each_pair's_order": {"agree": 0, "disagree": 0, "too_close_to_tell": 1}, "mean_difference": 0.325, "mean_absolute_difference_as_percent_of_the_mean_size": 8.7, "mean_absolute_difference_in_changes_between_members_as_percent_of_their_mean_size": null}, "r²SCAN against HSE06": {"on_each_member's_sign": {"agree": 2, "disagree": 0}, "on_each_pair's_order": {"agree": 0, "disagree": 0, "too_close_to_tell": 1}, "mean_difference": -0.03, "mean_absolute_difference_as_percent_of_the_mean_size": 0.8, "mean_absolute_difference_in_changes_between_members_as_percent_of_their_mean_size": null}}}, {"quantity": "the reverse barrier, in eV", "methods_and_checks": [{"for": ["no added charge"], "about": "Plane-wave PAW DFT, with waves that fade out about a cutoff of 510 eV and end at 561, the one k-point (¼, ¼, ¼) and 0.01 eV of Gaussian smearing. A learned potential proposed each route, and r²SCAN and HSE06 each relaxed its ends and its elastic band, unless a member's note says otherwise. The other hybrids are single points on HSE06's path, and the other functionals on r²SCAN's. Each member has its own lowest route, so the partner atoms can differ, as well as what the series changes. A route has a start and an end. Each is this route's own local minimum, with the reactants or the products side by side, and their lowest form can lie well under it. Against 10 measured activation energies of H₂'s reaction with dangling bonds and of the H's loss, with zero-point terms, HSE06 was 0.35 eV off on average (16% of their size). That missed our marks, but beat predicting no change between like cases. The others' mean misses were: HISS 0.36 eV (17%), r²SCAN 0.39 eV (18%). At the Si and Ge of a channel, its barriers counted from H₂ in the gas were on average 0.33 eV too low (21%), and its energies to free an H atom 0.48 eV too high (18%). Some of the measured barriers count from H₂ dissolved in the oxide, which could move that first error by 0.1 eV (6%) either way. Those are all in Si, SiGe, SiC or SiO₂, and no other material's, passivant's or step's energy was checked. On SiO₂ on strained Si₀.₇₅Ge₀.₂₅(001): The disorder of so small a cell leaves a built-in field of about 0.5 V/nm in the film, in HSE06, which shifts its levels with depth. The alloy's order has two planes of pure Si and two of half Ge in turn, which a trend with depth will follow. The three planes beside interface 2 have no Ge."}, {"for": ["+1"], "about": "Plane-wave PAW DFT, with waves that fade out about a cutoff of 510 eV and end at 561, the one k-point (¼, ¼, ¼) and 0.01 eV of Gaussian smearing. A learned potential proposed each route, and r²SCAN and HSE06 each relaxed its ends and its elastic band, unless a member's note says otherwise. The other hybrids are single points on HSE06's path, and the other functionals on r²SCAN's. Each member has its own lowest route, so the partner atoms can differ, as well as what the series changes. A route has a start and an end. Each is this route's own local minimum, with the reactants or the products side by side, and their lowest form can lie well under it. Against 10 measured activation energies of H₂'s reaction with dangling bonds and of the H's loss, with zero-point terms, HSE06 was 0.35 eV off on average (16% of their size). That missed our marks, but beat predicting no change between like cases. The others' mean misses were: HISS 0.36 eV (17%), r²SCAN 0.39 eV (18%). At the Si and Ge of a channel, its barriers counted from H₂ in the gas were on average 0.33 eV too low (21%), and its energies to free an H atom 0.48 eV too high (18%). Some of the measured barriers count from H₂ dissolved in the oxide, which could move that first error by 0.1 eV (6%) either way. Those are all in Si, SiGe, SiC or SiO₂, and no other material's, passivant's or step's energy was checked. On SiO₂ on strained Si₀.₇₅Ge₀.₂₅(001): The disorder of so small a cell leaves a built-in field of about 0.5 V/nm in the film, in HSE06, which shifts its levels with depth. The alloy's order has two planes of pure Si and two of half Ge in turn, which a trend with depth will follow. The three planes beside interface 2 have no Ge."}], "members": [{"member": "no added charge", "note": "It breaks Si112–O151 and Si112–H209. It forms O151–H209.", "HSE06": 1.29, "HISS": 1.38, "r²SCAN": 1.15, "RPBE": 1.18}, {"member": "+1", "note": "It breaks Si112–O151 and Si112–H209. It forms O151–H209. The hybrids' values are single points on r²SCAN's path. In HSE06, HISS and r²SCAN throughout the step a carrier stays in the stack's own bands, or on atoms further from the site, so the reacting atoms have another charge than the cell's, and the energies have no correction.", "HSE06": 1.23, "HISS": 1.33, "r²SCAN": 1.09}], "agreement": {"margin": 0.05, "all methods": {"on_each_member's_sign": {"agree": 2, "disagree": 0}, "on_each_pair's_order": {"agree": 0, "disagree": 0, "too_close_to_tell": 1}}, "HISS against HSE06": {"on_each_member's_sign": {"agree": 2, "disagree": 0}, "on_each_pair's_order": {"agree": 0, "disagree": 0, "too_close_to_tell": 1}, "mean_difference": 0.095, "mean_absolute_difference_as_percent_of_the_mean_size": 7.5, "mean_absolute_difference_in_changes_between_members_as_percent_of_their_mean_size": 16.7}, "r²SCAN against HSE06": {"on_each_member's_sign": {"agree": 2, "disagree": 0}, "on_each_pair's_order": {"agree": 1, "disagree": 0}, "mean_difference": -0.14, "mean_absolute_difference_as_percent_of_the_mean_size": 11.1, "mean_absolute_difference_in_changes_between_members_as_percent_of_their_mean_size": 0.0}}}, {"quantity": "the reaction energy, in eV", "methods_and_checks": [{"for": ["no added charge"], "about": "Plane-wave PAW DFT, with waves that fade out about a cutoff of 510 eV and end at 561, the one k-point (¼, ¼, ¼) and 0.01 eV of Gaussian smearing. A learned potential proposed each route, and r²SCAN and HSE06 each relaxed its ends and its elastic band, unless a member's note says otherwise. The other hybrids are single points on HSE06's path, and the other functionals on r²SCAN's. Each member has its own lowest route, so the partner atoms can differ, as well as what the series changes. A route has a start and an end. Each is this route's own local minimum, with the reactants or the products side by side, and their lowest form can lie well under it. Against 10 measured activation energies of H₂'s reaction with dangling bonds and of the H's loss, with zero-point terms, HSE06 was 0.35 eV off on average (16% of their size). That missed our marks, but beat predicting no change between like cases. The others' mean misses were: HISS 0.36 eV (17%), r²SCAN 0.39 eV (18%). At the Si and Ge of a channel, its barriers counted from H₂ in the gas were on average 0.33 eV too low (21%), and its energies to free an H atom 0.48 eV too high (18%). Some of the measured barriers count from H₂ dissolved in the oxide, which could move that first error by 0.1 eV (6%) either way. Those are all in Si, SiGe, SiC or SiO₂, and no other material's, passivant's or step's energy was checked. On SiO₂ on strained Si₀.₇₅Ge₀.₂₅(001): The disorder of so small a cell leaves a built-in field of about 0.5 V/nm in the film, in HSE06, which shifts its levels with depth. The alloy's order has two planes of pure Si and two of half Ge in turn, which a trend with depth will follow. The three planes beside interface 2 have no Ge."}, {"for": ["+1"], "about": "Plane-wave PAW DFT, with waves that fade out about a cutoff of 510 eV and end at 561, the one k-point (¼, ¼, ¼) and 0.01 eV of Gaussian smearing. A learned potential proposed each route, and r²SCAN and HSE06 each relaxed its ends and its elastic band, unless a member's note says otherwise. The other hybrids are single points on HSE06's path, and the other functionals on r²SCAN's. Each member has its own lowest route, so the partner atoms can differ, as well as what the series changes. A route has a start and an end. Each is this route's own local minimum, with the reactants or the products side by side, and their lowest form can lie well under it. Against 10 measured activation energies of H₂'s reaction with dangling bonds and of the H's loss, with zero-point terms, HSE06 was 0.35 eV off on average (16% of their size). That missed our marks, but beat predicting no change between like cases. The others' mean misses were: HISS 0.36 eV (17%), r²SCAN 0.39 eV (18%). At the Si and Ge of a channel, its barriers counted from H₂ in the gas were on average 0.33 eV too low (21%), and its energies to free an H atom 0.48 eV too high (18%). Some of the measured barriers count from H₂ dissolved in the oxide, which could move that first error by 0.1 eV (6%) either way. Those are all in Si, SiGe, SiC or SiO₂, and no other material's, passivant's or step's energy was checked. On SiO₂ on strained Si₀.₇₅Ge₀.₂₅(001): The disorder of so small a cell leaves a built-in field of about 0.5 V/nm in the film, in HSE06, which shifts its levels with depth. The alloy's order has two planes of pure Si and two of half Ge in turn, which a trend with depth will follow. The three planes beside interface 2 have no Ge."}], "members": [{"member": "no added charge", "note": "It breaks Si112–O151 and Si112–H209. It forms O151–H209.", "HSE06": 2.46, "HISS": 2.69, "r²SCAN": 2.57, "RPBE": 2.29}, {"member": "+1", "note": "It breaks Si112–O151 and Si112–H209. It forms O151–H209. The hybrids' values are single points on r²SCAN's path. In HSE06, HISS and r²SCAN throughout the step a carrier stays in the stack's own bands, or on atoms further from the site, so the reacting atoms have another charge than the cell's, and the energies have no correction.", "HSE06": 2.52, "HISS": 2.75, "r²SCAN": 2.62}], "agreement": {"margin": 0.05, "all methods": {"on_each_member's_sign": {"agree": 2, "disagree": 0}, "on_each_pair's_order": {"agree": 0, "disagree": 0, "too_close_to_tell": 1}}, "HISS against HSE06": {"on_each_member's_sign": {"agree": 2, "disagree": 0}, "on_each_pair's_order": {"agree": 1, "disagree": 0}, "mean_difference": 0.23, "mean_absolute_difference_as_percent_of_the_mean_size": 9.2, "mean_absolute_difference_in_changes_between_members_as_percent_of_their_mean_size": 0.0}, "r²SCAN against HSE06": {"on_each_member's_sign": {"agree": 2, "disagree": 0}, "on_each_pair's_order": {"agree": 0, "disagree": 0, "too_close_to_tell": 1}, "mean_difference": 0.105, "mean_absolute_difference_as_percent_of_the_mean_size": 4.2, "mean_absolute_difference_in_changes_between_members_as_percent_of_their_mean_size": 16.7}}}]}